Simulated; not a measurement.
{"material": "amorphous C₅₀H₅₀ at 1.738 g/cm³", "nominal_atomic_percent": {"C": 50.0, "H": 50.0}, "how_its_cells_were_made": "Learned potentials (NEPs) cooled 6 melts of about 152 atoms (starting temperature 3800 to 4000 K) at 8.3 to 140 K/ps, at the stated density. Of several coolings of each, the amorphous one of lowest energy was annealed by the learned potential PET-MAD. The amorphous ones were 6 from NEP89. VASP, in r²SCAN+rVV10 without spin, then relaxed each glass's atoms at 0 K. Springs hindered gas molecules from forming while it was hot. The density is an input. So fast a quench leaves far more dangling bonds than a real film has, and the composition may really crystallise or unmix.", "remarks": ["Some of these results are doubtful; see the notes after them."], "cell": "Number 1 of 6. One cell's values scatter about the glass's.", "atoms_in_the_cell": {"C": 76, "H": 76}, "structure": {"method": "A learned potential's quench, last relaxed in r²SCAN+rVV10 by our DFT code.", "cubic_cell_side_angstrom": 9.814, "positions_angstrom": {"C": [[6.75, 4.26, 4.46], [5.63, 4.69, 1.68], [1.93, 6.5, 0.54], [6.62, 2.14, 8.93], [8.65, 9.48, 8.23], [0.83, 2.57, 3.42], [3.96, 3.78, 5.86], [9.05, 8.15, 8.75], [0.58, 1.79, 2.34], [7.27, 3.98, 3.26], [1.27, 2.61, 8.07], [3.55, 7.28, 4.63], [2.79, 0.49, 6.83], [7.13, 4.93, 2.16], [9.55, 5.32, 4.59], [5.33, 3.19, 1.6], [1.02, 6.95, 3.1], [4.43, 5.86, 8.01], [1.6, 8.24, 7.02], [5.59, 2.16, 4.94], [3.04, 6.29, 7.7], [0.45, 6.66, 4.47], [4.56, 5.26, 2.58], [9.08, 1.07, 2.35], [1.56, 4.12, 0.66], [8.53, 6.98, 8.11], [7.49, 9.46, 7.25], [2.7, 4.35, 6.06], [2.17, 2.76, 0.63], [1.97, 2.98, 4.17], [5.89, 2.49, 7.7], [9.24, 9.48, 1.84], [6.69, 3.09, 5.37], [4.93, 9.6, 4.72], [6.75, 6.59, 3.88], [5.86, 8.94, 1.91], [8.22, 8.61, 2.26], [0.26, 4.31, 0.21], [6.35, 5.59, 4.73], [3.53, 8.62, 8.32], [1.72, 8.31, 3.09], [9.74, 6.63, 2.04], [6.08, 8.18, 0.71], [3.64, 9.6, 3.99], [3.36, 1.06, 3.27], [0.63, 0.29, 5.64], [6.74, 3.42, 6.86], [0.3, 9.25, 0.8], [9.64, 5.55, 9.71], [1.16, 0.47, 0.39], [2.42, 5.23, 0.61], [2.32, 5.45, 6.93], [7.08, 0.5, 3.69], [0.05, 8.05, 9.81], [1.32, 1.63, 1.12], [8.38, 7.24, 2.22], [7.94, 7.03, 6.92], [6.95, 9.28, 2.64], [3.66, 0.07, 7.8], [8.27, 1.71, 1.23], [8.3, 1.1, 3.62], [7.38, 6.32, 2.68], [1.68, 3.87, 5.24], [3.2, 2.28, 4.13], [5.89, 0.9, 4.47], [2.96, 8.45, 3.92], [5.48, 6.71, 8.65], [0.27, 4.28, 5.54], [5.26, 7.26, 0.19], [2.64, 7.7, 7.79], [7.51, 8.29, 6.28], [0.49, 6.71, 0.49], [1.67, 9.54, 6.54], [8.41, 5.79, 8.99], [4.23, 2.7, 5.0], [2.5, 2.62, 8.96]], "H": [[7.78, 3.33, 7.18], [0.17, 4.61, 6.56], [4.21, 8.38, 9.11], [7.6, 1.77, 8.64], [0.49, 1.95, 8.44], [3.02, 6.35, 4.48], [7.66, 6.07, 9.76], [6.56, 9.42, 7.81], [6.75, 7.6, 4.22], [4.73, 2.93, 2.46], [5.68, 1.6, 7.11], [5.44, 8.68, 4.45], [7.47, 0.58, 6.68], [2.57, 7.36, 0.58], [6.2, 2.55, 1.62], [7.78, 4.68, 1.32], [4.77, 4.11, 6.46], [3.59, 4.81, 2.36], [8.54, 5.51, 4.86], [4.92, 2.92, 7.94], [7.33, 1.19, 1.13], [1.0, 9.07, 3.38], [4.46, 6.34, 2.52], [8.37, 0.25, 9.1], [3.48, 5.06, 0.57], [7.59, 2.53, 5.2], [9.43, 3.41, 5.48], [4.78, 2.96, 0.69], [9.75, 2.74, 3.99], [4.85, 9.2, 2.18], [8.06, 4.89, 8.49], [9.52, 0.17, 7.81], [1.09, 0.66, 4.73], [4.85, 5.65, 7.02], [4.38, 6.98, 0.74], [4.23, 1.21, 2.61], [4.56, 7.12, 4.29], [5.58, 5.13, 0.68], [3.09, 2.79, 1.21], [7.63, 2.98, 3.08], [8.12, 2.77, 1.4], [2.95, 1.43, 6.32], [1.69, 0.33, 9.27], [9.46, 3.45, 9.78], [3.14, 3.45, 8.66], [8.66, 1.68, 4.43], [4.74, 4.99, 3.61], [0.77, 7.63, 6.72], [4.4, 4.89, 8.51], [1.52, 2.31, 7.06], [3.62, 7.48, 5.7], [1.32, 5.81, 6.75], [9.57, 7.46, 4.72], [6.35, 6.06, 8.66], [5.86, 5.85, 5.65], [9.69, 9.37, 5.37], [6.78, 3.02, 9.54], [6.49, 8.14, 5.95], [9.51, 4.83, 3.62], [1.28, 6.74, 5.17], [6.11, 1.39, 9.53], [2.51, 0.93, 2.62], [1.78, 6.18, 2.9], [8.84, 1.61, 0.31], [4.76, 9.53, 5.8], [4.47, 0.68, 8.15], [1.99, 8.57, 2.07], [7.57, 6.1, 6.5], [8.07, 8.54, 5.37], [0.12, 1.14, 6.1], [7.01, 8.39, 0.18], [5.75, 7.53, 7.98], [0.86, 3.61, 7.99], [3.08, 1.72, 8.84], [9.62, 5.57, 2.15], [6.48, 4.46, 7.05]]}}, "density": {"method": "It's an input.", "g_per_cm3": 1.74}, "pressure": {"method": "The static pressure at that density, in r²SCAN+rVV10 by our DFT code.", "known_error": "It was within 1.5 GPa of VASP's in 19 films. It depends on the quench, and isn't a prediction of a deposited film's stress.", "caution": "Some of these results are doubtful; see the notes after them.", "gpa": 10.6, "notes_on_the_results": {"caution": ["At this density the quenched network is strongly compressed, so the values below aren't those of a film that is free of stress."]}}, "thermal_conductivity": {"method": "Calculated by the harmonic theory of Allen and Feldman, in r²SCAN+rVV10 without spin, by our plane-wave PAW DFT code. That relaxed the cell's atoms again at its volume, to 0.003 eV/Å, and found its force constants by perturbation theory, at 500 eV and the k-point (¼, ¼, ¼). They were interpolated to 4×4×4 wavevectors. The long-ranged forces of the Born charges are left out in this cell, where the filled and empty levels at that k-point, which may be a defect's, lie within 0.5 eV, and the levels there are smeared by 0.05 eV. A mode's diffusivity sums its couplings to the others by the heat flux, and we gave that sum's delta function a Gaussian's standard deviation of 2.5 meV, which is four spacings of the lower half of the modes. The modes have Bose–Einstein statistics, and the structure is frozen at every temperature. Anharmonicity, the long free paths of sound waves, any electrons' heat and a film's interfaces are left out.", "known_error": "It failed its check, and can read far too low. For 17 films of silicon nitride, silicon and carbon at room temperature, it gave a median 0.7 of the measured value, and 0.4 to 1.0 for eight in ten. It told them apart no better than one constant does. Hydrogenated silicon came out at a third of the measured value, and a bulk diamond-like carbon at under a tenth. Three carbon films read 0.8 to 1.5 at room temperature, and 0.4 to 0.9 at 100 K.", "cautions": ["Some of these results are doubtful; see the notes after them."], "at_300_k_w_per_m_k": 0.89, "along_x_y_and_z_at_300_k_w_per_m_k": [0.828, 1.08, 0.759], "by_temperature_w_per_m_k": {"100 K": 0.377, "150 K": 0.55, "200 K": 0.688, "250 K": 0.799, "300 K": 0.89, "400 K": 1.03, "500 K": 1.12, "600 K": 1.19}, "notes_on_the_results": {"cautions": ["In this cell, some interpolated modes away from Γ are imaginary, and are left out."]}}, "notes_on_the_results": {"remarks": ["The cells together hold free molecules, which a real film might lose: 1 C2H6, 1 CH4."]}, "run_times": ["r²SCAN+rVV10 relaxation, perturbation theory and Allen–Feldman sums in our DFT code (152 atoms): 678 s on 16 vCPUs (AMD EPYC)."]}